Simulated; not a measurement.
{"formula": "TiTa2S6", "space_group": "C2/m", "property": "electric field gradients and quadrupole couplings", "method": {"name": "r²SCAN+rVV10", "program": "dft", "known_error": "In our tests on 74 crystals, 83 quadrupole couplings of various elements lay typically 10% from the measured ones, and within 25% four times in five, though small ones can be far off."}, "notes": ["The gradients are for atoms at rest. Vzz is the tensor's principal value of largest size. A coupling is the size of eQVzz/h, for the isotope's tabulated quadrupole moment Q (Stone, IAEA, INDC(NDS)-0833, 2021). A site's number counts its element's sites in the structure's order.", "Spin–orbit coupling is left out, which can move the gradients at and beside Ta. In our tests it moved some heavy elements' by next to nothing, and Bi's in Bi₂Se₃ by over half."], "caution": "Some of these results are doubtful; see the notes after them.", "structure": {"cell": {"a": 15.539, "b": 3.375, "c": 7.171, "beta": 108.05}, "sites": [["Ti", "2a", 0, 0, 0], ["Ta", "4i", 0.3362, 0, 0.6692], ["S", "4i", 0.1647, 0, 0.0831], ["S", "4i", 0.168, 0, 0.5848], ["S", "4i", 0.4995, 0, 0.7548]], "relaxed_in": "r²SCAN+rVV10", "starting_structure": "a calculated one from the Alexandria database"}, "values": {"sites": {"Ti": {"Vzz_1e21_V_per_m2": -2.96, "asymmetry": 0.17, "Vzz_axis": "at 56° to its shortest bond (to S)", "isotope": "49Ti", "quadrupole_coupling_size_MHz": 17.7, "highest_NQR_line_MHz": 3.78}, "Ta": {"Vzz_1e21_V_per_m2": -14.5, "asymmetry": 0.08, "isotope": "181Ta", "quadrupole_coupling_size_MHz": 1109, "highest_NQR_line_MHz": 238}, "S1": {"Vzz_1e21_V_per_m2": -1.52, "asymmetry": 0.4, "isotope": "33S", "quadrupole_coupling_size_MHz": 2.55, "highest_NQR_line_MHz": 1.31}, "S2": {"Vzz_1e21_V_per_m2": -1.13, "asymmetry": 0.23, "isotope": "33S", "quadrupole_coupling_size_MHz": 1.89, "highest_NQR_line_MHz": 0.954}, "S3": {"Vzz_1e21_V_per_m2": -1.49, "asymmetry": 0.37, "isotope": "33S", "quadrupole_coupling_size_MHz": 2.49, "highest_NQR_line_MHz": 1.27}}}, "ground_state": {"method": "r²SCAN+rVV10", "program": "dft", "energy_above_hull_meV_per_atom": 15, "magnetic_order": "none"}, "notes_on_the_results": {"notes": ["At Ta, S1, S2 and S3, a coarser mesh of k-points may change the gradient by up to a quarter, or by 0.04 × 10²¹ V/m² where it is small."]}, "run_times": {"this_property": ["r²SCAN+rVV10 single point with electric field gradients, 2 runs (9 atoms): 15 s (1,323 k-points) and 29 s (2,304 k-points) on 16 vCPUs (AMD EPYC)."]}}